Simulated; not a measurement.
{"formula": "NpPdBi", "space_group": "F-43m", "property": "band gap", "method": {"name": "HSE06, without phonons or spin–orbit coupling", "program": "dft", "known_error": "We have no test on such magnets, and in our tests on four magnetic dioxides of actinides HSE06 missed the measured gap by 0.3 eV on average."}, "notes": ["Whether the gap is direct is judged in the zone of the magnetic cell, which is twice as large as the crystal's primitive cell and folds its bands.", "Spin–orbit coupling, which is left out, may narrow or close this gap.", "In our tests on 266 insulators with bismuth, it took 0.45 eV off the gap in the median, and up to 1.7.", "HSE06 with spin–orbit coupling isn't set up here for magnets.", "The remaining notes are on the crystal's structure and ground state.", "A partly filled 5f shell has several states in r²SCAN, and a calculation can end in one that is up to 0.1 eV per atom above the lowest, with another gap and another ranking of the magnetic orders. In our tests, r²SCAN's volumes for metals with moments on uranium, plutonium or americium ran from 6% too small to 15% too large.", "The ground state's moments on neptunium are the spins alone, without the orbital moments that spin–orbit coupling brings. The real moments on neptunium, and their order, may be quite different, and in many such metals they vanish.", "DFT can miss strong correlation in the 5f bands of neptunium, so the real states at the Fermi level may be quite different.", "r²SCAN+rVV10 can give a metal moments that are too large, or that the real one lacks, and can choose the wrong order."], "caution": "Some of these results are doubtful; see the notes after them.", "values": {"band_gap_eV": 0.27, "gap_type": "direct", "least_direct_gap_eV": 0.27, "band_gap_with_spin_orbit_eV": null}, "structure": {"cell": {"a": 6.764}, "sites": [["Np", "4a", 0, 0, 0], ["Pd", "4c", 0.25, 0.25, 0.25], ["Bi", "4b", 0.5, 0.5, 0.5]], "relaxed_in": "r²SCAN+rVV10", "starting_structure": "a calculated one, made by putting other elements into a structure from the Materials Project or the Crystallography Open Database and relaxing it with the learned potential PET-OMat"}, "ground_state": {"method": "r²SCAN+rVV10", "program": "dft", "energy_above_hull_meV_per_atom": 0, "band_gap_eV": 0.0, "band_gap_with_spin_orbit_eV": 0.0, "magnetic_order": "antiferromagnetic", "kind_of_order_is_decided_in_this_method": false}, "notes_on_the_results": {"notes": ["HSE06's state is the lower of two that were found with the d or f orbitals filled differently, by 10 meV per atom.", "The remaining notes are on the crystal's structure and ground state.", "The magnetic order is undecided, since the lowest states are too close to rank with confidence.", "The ground state's bands, in r²SCAN+rVV10, touch or overlap only slightly, and that functional can close a real gap.", "Spin–orbit coupling takes the ground state's density of states at the Fermi level from 0.04 to 0.06 per eV per atom."]}, "run_times": {"this_property": ["HSE06 single point with band energies, 5 runs (6 atoms, 108 k-points, spin-polarised): from 1.7 min (bands at 1 k-point) to 5.3 min (bands at 7 k-points) on 16 vCPUs, summing to 19 min.", "PBEsol+U single point, 2 runs (6 atoms, 25 k-points, spin-polarised): 9 to 11 s each on 4 vCPUs (Intel Xeon).", "PBEsol+U search for the lowest filling of the orbitals (6 atoms, 25 k-points, spin-polarised, light settings): 23 s on 4 vCPUs (Intel Xeon).", "Together these used 5.0 vCPU-hours."]}}